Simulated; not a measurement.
{"formula": "C12H14MoO3Si", "space_group": "P-1", "property": "band gap", "method": {"name": "HSE06, without phonons or spin–orbit coupling, but for the values that name the coupling", "program": "dft", "known_error": ""}, "notes": ["Coordinates of k are in the reciprocal axes of the conventional cell."], "structure": {"cell": {"a": 6.272, "b": 6.747, "c": 16.049, "alpha": 83.94, "beta": 78.85, "gamma": 77.02}, "sites": [["Mo", "2i", 0.2511, 0.037, 0.3309], ["H", "2i", 0.048, 0.4289, 0.8585], ["H", "2i", 0.1018, 0.0914, 0.0326], ["H", "2i", 0.1236, 0.9488, 0.8878], ["H", "2i", 0.1463, 0.0884, 0.7257], ["H", "2i", 0.0851, 0.6042, 0.0348], ["H", "2i", 0.079, 0.1677, 0.1364], ["H", "2i", 0.1779, 0.1082, 0.5692], ["H", "2i", 0.1565, 0.7529, 0.4979], ["H", "2i", 0.2275, 0.439, 0.1083], ["H", "2i", 0.3841, 0.3839, 0.9087], ["H", "2i", 0.4009, 0.1192, 0.904], ["H", "2i", 0.4448, 0.361, 0.7494], ["H", "2i", 0.4696, 0.2118, 0.9921], ["H", "2i", 0.477, 0.374, 0.5936], ["Si", "2i", 0.2233, 0.7957, 0.1291], ["C", "2i", 0.0185, 0.1639, 0.6082], ["C", "2i", 0.0012, 0.8464, 0.3019], ["C", "2i", 0.0236, 0.2865, 0.3288], ["C", "2i", 0.0541, 0.0493, 0.1001], ["C", "2i", 0.1104, 0.5832, 0.1009], ["C", "2i", 0.1693, 0.7579, 0.4295], ["C", "2i", 0.2061, 0.776, 0.2487], ["C", "2i", 0.3896, 0.1565, 0.4064], ["C", "2i", 0.3777, 0.6865, 0.3776], ["C", "2i", 0.3947, 0.6949, 0.2889], ["C", "2i", 0.431, 0.1724, 0.2395], ["C", "2i", 0.48, 0.2319, 0.923], ["O", "2i", 0.1202, 0.5716, 0.6735], ["O", "2i", 0.4756, 0.2253, 0.4511], ["O", "2i", 0.4642, 0.7434, 0.8147]], "relaxed_in": "r²SCAN+rVV10", "starting_structure": "a measured one from the Crystallography Open Database"}, "values": {"band_gap_eV": 3.73, "gap_type": "indirect", "valence_top_at": "zone-boundary point k = (0, 0.5, 0)", "conduction_bottom_at": "zone-boundary point k = (0.5, 0, 0)", "least_direct_gap_eV": 3.76, "least_direct_gap_at": "zone-boundary point k = (0.5, 0, 0)", "band_gap_with_spin_orbit_eV": 3.71}, "ground_state": {"method": "r²SCAN+rVV10", "program": "dft", "energy_above_hull_meV_per_atom": 300, "band_gap_eV": 3.03, "magnetic_order": "none"}, "notes_on_the_results": {"notes": ["The gap with spin–orbit coupling is HSE06's, less the 0.02 eV that the coupling takes from the gap in r²SCAN on this structure.", "The remaining notes are on the crystal's structure and ground state.", "Its volume ends 9% smaller than in the measured structure from which it began. The calculation leaves out thermal and zero-point expansion."]}, "run_times": {"this_property": ["HSE06 single point with band energies (62 atoms, 9 k-points, bands at 7 k-points): 23 s on 16 vCPUs (AMD EPYC).", "r²SCAN single point, 2 runs (62 atoms): 15 s (16 k-points) and 17 s (60 k-points) on 16 vCPUs.", "r²SCAN single point with band energies, 2 runs (62 atoms, 16 k-points): 19 s (bands at 70 k-points) and 20 s (bands at 29 k-points) on 16 vCPUs.", "r²SCAN+SOC single point with band energies (62 atoms, 16 k-points, with a search for the band edges over many further k-points): 35 s on 16 vCPUs (AMD EPYC).", "Together these used 34 vCPU-minutes.", "Of these, the runs added for a study of the band edges with spin–orbit coupling (methods run: r²SCAN, r²SCAN+SOC) used 28 vCPU-minutes.", "A calculation may also rest on runs that weren't added for it."]}}